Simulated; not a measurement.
{"material": "amorphous Si₅₇Mg₄₃ oxynitride with 56% N", "family": "silicate glasses and oxynitrides", "design": {"base": "Si", "second": "Mg", "second_percent": 43, "third": null, "third_percent": 0, "fourth": null, "fourth_percent": 0, "nitrogen": 56}, "nominal_atomic_percent": {"Mg": 19.31, "N": 30.85, "O": 24.24, "Si": 25.6}, "method": "One cell of this glass, which learned potentials quenched from the melt and DFT then relaxed. One cell's values scatter about the glass's. Springs kept the hot anions from pairing. So fast a quench leaves more disorder than a real glass has, and the composition may really crystallise or unmix. VASP then calculated the cells in r²SCAN+rVV10 at one k-point, without spin. A cell counts as relaxed if no force is over 0.15 eV/Å. A learned potential proposes how the ions follow a strain or a field, and directions in which it slides are pinned. That can leave one cell's modulus a fifth too high. The moduli are Voigt's averages, an upper bound. Neighbours are counted within 1.32 times the cation's usual distance to its three nearest anions, and their means are over the cations. The mean bond length averages each kind of bond's median. The formation energy is from the elements' crystals and molecules, whose runs had their own cutoff and k-meshes, with no correction. The electrons' responses are plain r²SCAN's. The spectrum is of independent electrons on a finer mesh, with the empty bands raised by HSE06's shift. Tauc's line is fitted where α is 30,000 to 200,000 per cm, and no gap is given where it ends well below the cells' lowest transitions. The index is at 633 nm, from ε∞ in a finite field, with that spectrum's dispersion.", "check_against_measurements": {"summary": "Against measurements on dense films and bulk glasses of oxides and oxynitrides, this method's mean error, and its root-mean-square error in a change, were: density 1% low and 5% (45 cases); Young's modulus 18% low and 21% (29 cases); index 1% high and 3% (34 cases); dielectric constant κ 3% low and 37% (76 cases); Tauc gap 13% low and 23% (31 cases, and 1 with no value). Over amorphous materials of all sorts, they were 1% high and 2% for 50 bond lengths, and 1% high and 13% for 53 coordination numbers. No formation energy or thermal conductivity was compared.", "properties": {"density": {"bar": "met", "least_change_taken_as_resolved": "12%"}, "Young's modulus": {"bar": "missed, with an error in a change of 21% (23% among films), against a bar of 11% and 64% for predicting no change", "least_change_taken_as_resolved": "26%"}, "refractive index": {"bar": "missed, with an error in a change of 4.1% among films, against a bar of 3.5% and 19% for predicting no change", "least_change_taken_as_resolved": "7%"}, "dielectric constant κ": {"bar": "missed, with an error in a change of 37% (45% among films), against a bar of 15% and 90% for predicting no change", "least_change_taken_as_resolved": "45%"}, "Tauc gap": {"bar": "missed, with an error in a change of 23%, against a bar of 9% and 39% for predicting no change", "least_change_taken_as_resolved": "26%"}, "mean bond length": {"bar": "missed, with an error in a change of 2.7% among films, against a bar of 2% and 22% for predicting no change", "least_change_taken_as_resolved": "4%"}, "mean coordination number": {"bar": "missed, with an error in a change of 13% (15% among films), against a bar of 10% and 69% for predicting no change", "least_change_taken_as_resolved": "17%"}}}, "atoms_in_the_cell": {"Mg": 19, "N": 30, "O": 24, "Si": 25}, "density_g_per_cm3": 2.77, "youngs_modulus_gpa": 135.617, "mean_coordination": 4.227, "mean_bond_length_angstrom": 1.884, "formation_energy_ev_per_atom": -1.87, "static_dielectric_constant": 8.061, "refractive_index": 1.813, "tauc_gap_ev": 4.442, "bulk_modulus_gpa": 97.608, "shear_modulus_gpa": 53.459, "electronic_dielectric_constant": 3.203, "hse06_gap_between_levels_at_gamma_ev": 3.732, "failures": [], "structure_from_the_learned_potential": {"cubic_cell_side_angstrom": 10.569, "positions_angstrom": {"Mg": [[2.662, 1.656, 4.21], [2.166, 1.26, 7.058], [9.788, 6.308, 10.341], [2.393, 4.904, 1.057], [7.598, 5.513, 8.703], [0.373, 6.161, 3.942], [0.802, 10.145, 9.762], [7.348, 2.323, 6.817], [6.946, 6.358, 4.921], [9.945, 3.411, 7.867], [2.861, 2.064, 0.82], [7.886, 9.988, 5.135], [8.574, 5.61, 2.661], [9.44, 0.786, 1.556], [4.131, 6.533, 8.094], [4.764, 9.987, 2.94], [6.463, 0.194, 0.776], [3.719, 9.482, 10.333], [6.118, 7.517, 10.196]], "N": [[1.346, 3.051, 7.643], [2.204, 5.833, 3.303], [1.225, 10.109, 7.704], [9.652, 5.507, 8.437], [5.792, 4.025, 1.005], [2.531, 3.575, 5.108], [5.828, 8.414, 8.297], [2.928, 5.025, 7.599], [0.636, 7.742, 7.107], [5.11, 0.363, 9.805], [3.382, 3.81, 10.164], [9.888, 9.865, 5.465], [8.53, 0.486, 3.401], [2.245, 0.139, 0.496], [1.912, 8.221, 1.811], [6.467, 6.29, 2.82], [8.536, 4.551, 0.89], [5.925, 3.169, 8.851], [0.617, 1.51, 4.113], [10.23, 4.185, 3.6], [7.764, 1.834, 0.469], [4.169, 7.977, 3.531], [5.864, 0.638, 7.464], [5.49, 8.79, 1.204], [6.62, 1.384, 5.129], [2.266, 3.184, 2.494], [0.415, 5.215, 5.982], [4.171, 6.306, 1.561], [0.199, 9.913, 2.494], [10.188, 8.428, 0.033]], "O": [[3.554, 2.063, 8.278], [3.04, 8.198, 8.699], [9.733, 0.423, 10.194], [5.955, 0.848, 2.558], [2.879, 8.678, 6.011], [10.456, 2.523, 1.613], [8.813, 3.49, 6.157], [3.715, 1.085, 5.761], [2.962, 0.042, 3.092], [8.576, 1.765, 8.159], [7.263, 8.274, 5.726], [7.387, 3.026, 2.884], [8.011, 7.276, 9.815], [7.466, 9.81, 9.766], [4.562, 4.374, 3.491], [9.937, 2.965, 9.801], [6.91, 6.126, 7.026], [0.555, 4.988, 0.509], [8.731, 5.792, 4.693], [9.161, 9.111, 8.062], [4.97, 7.225, 6.061], [5.167, 9.726, 5.053], [5.467, 5.755, 9.473], [9.956, 7.104, 2.457]], "Si": [[2.954, 7.119, 2.599], [6.106, 10.018, 8.717], [2.906, 4.308, 3.689], [2.754, 3.591, 8.546], [9.578, 4.446, 5.129], [0.599, 2.872, 3.118], [10.568, 6.209, 7.303], [5.109, 1.7, 8.685], [8.84, 1.687, 9.723], [0.114, 8.332, 1.691], [2.084, 8.633, 7.466], [10.038, 3.8, 0.63], [1.913, 10.018, 2.005], [5.26, 0.659, 5.835], [7.368, 3.312, 1.225], [1.864, 4.256, 6.451], [10.379, 9.333, 6.96], [5.12, 4.184, 9.968], [7.141, 1.499, 3.5], [6.405, 7.652, 6.93], [5.298, 5.1, 2.242], [5.342, 7.489, 2.257], [10.156, 0.18, 4.024], [8.789, 8.747, 9.625], [4.215, 8.38, 5.183]]}}, "structure_relaxed_by_dft": {"cubic_cell_side_angstrom": 10.567, "positions_angstrom": {"Mg": [[2.658, 1.642, 4.216], [2.16, 1.267, 7.054], [9.773, 6.298, 10.336], [2.39, 4.89, 1.068], [7.575, 5.524, 8.691], [0.375, 6.168, 3.948], [0.813, 10.136, 9.758], [7.338, 2.344, 6.824], [6.961, 6.366, 4.922], [9.935, 3.395, 7.859], [2.876, 2.06, 0.829], [7.882, 10.004, 5.139], [8.581, 5.595, 2.672], [9.438, 0.777, 1.552], [4.134, 6.533, 8.084], [4.765, 9.986, 2.936], [6.463, 0.2, 0.782], [3.727, 9.483, 10.314], [6.123, 7.514, 10.197]], "N": [[1.348, 3.054, 7.646], [2.209, 5.822, 3.31], [1.221, 10.108, 7.698], [9.633, 5.493, 8.427], [5.794, 4.023, 0.997], [2.543, 3.57, 5.121], [5.825, 8.417, 8.302], [2.915, 5.035, 7.609], [0.626, 7.737, 7.114], [5.121, 0.364, 9.808], [3.383, 3.804, 10.165], [9.881, 9.859, 5.459], [8.518, 0.498, 3.397], [2.261, 0.132, 0.499], [1.903, 8.214, 1.826], [6.477, 6.282, 2.825], [8.543, 4.549, 0.891], [5.913, 3.172, 8.839], [0.614, 1.509, 4.112], [10.229, 4.182, 3.593], [7.772, 1.834, 0.471], [4.164, 7.98, 3.527], [5.865, 0.634, 7.459], [5.511, 8.791, 1.21], [6.601, 1.42, 5.123], [2.274, 3.182, 2.503], [0.424, 5.211, 5.978], [4.18, 6.305, 1.563], [0.193, 9.914, 2.492], [10.183, 8.419, 0.038]], "O": [[3.545, 2.049, 8.289], [3.039, 8.193, 8.688], [9.742, 0.415, 10.187], [5.941, 0.861, 2.555], [2.86, 8.686, 5.99], [10.468, 2.516, 1.604], [8.818, 3.48, 6.146], [3.71, 1.085, 5.769], [2.954, 0.029, 3.103], [8.571, 1.758, 8.151], [7.257, 8.29, 5.723], [7.38, 3.037, 2.879], [8.011, 7.274, 9.806], [7.471, 9.81, 9.776], [4.57, 4.359, 3.488], [9.934, 2.961, 9.793], [6.897, 6.131, 7.014], [0.561, 4.984, 0.496], [8.745, 5.802, 4.701], [9.151, 9.119, 8.059], [4.953, 7.238, 6.066], [5.168, 9.735, 5.049], [5.467, 5.757, 9.466], [9.946, 7.102, 2.468]], "Si": [[2.95, 7.108, 2.598], [6.117, 10.016, 8.721], [2.916, 4.3, 3.701], [2.755, 3.589, 8.548], [9.586, 4.445, 5.124], [0.604, 2.87, 3.114], [0.0, 6.198, 7.305], [5.106, 1.694, 8.687], [8.844, 1.676, 9.717], [0.11, 8.324, 1.693], [2.075, 8.632, 7.456], [10.042, 3.795, 0.625], [1.91, 10.01, 2.006], [5.259, 0.67, 5.831], [7.369, 3.315, 1.219], [1.867, 4.261, 6.456], [10.371, 9.333, 6.959], [5.116, 4.185, 9.963], [7.13, 1.511, 3.496], [6.395, 7.664, 6.929], [5.308, 5.092, 2.244], [5.351, 7.484, 2.257], [10.148, 0.182, 4.021], [8.792, 8.748, 9.623], [4.205, 8.389, 5.172]]}}, "run_times": ["melt and quench on the learned potential PET-MAD-S 1.6 (with VASP's single points, to correct its pressure), 6 runs (96 to 102 atoms): 2,507 to 6,013 s each on 4 vCPUs (AMD EPYC, Intel Xeon).", "r²SCAN+rVV10 relaxation in VASP, 6 runs (96 to 102 atoms): 176 to 245 s each on 16 vCPUs (AMD EPYC, Intel Xeon).", "r²SCAN response to a field in VASP, 4 runs (98 to 102 atoms): 455 to 607 s each on 16 vCPUs (AMD EPYC, Intel Xeon).", "r²SCAN+rVV10 force constants in VASP, 4 runs (98 to 102 atoms): 355 to 743 s each on 16 vCPUs (AMD EPYC, Intel Xeon).", "r²SCAN+rVV10 elastic constants in VASP, 6 runs (96 to 102 atoms): 442 to 773 s each on 16 vCPUs (AMD EPYC, Intel Xeon).", "HSE06 levels in VASP, 4 runs (98 to 102 atoms): 70 to 137 s each on 16 vCPUs (AMD EPYC, Intel Xeon).", "r²SCAN optical spectrum in VASP, 4 runs (98 to 102 atoms): 234 to 332 s each on 16 vCPUs (AMD EPYC, Intel Xeon)."]}